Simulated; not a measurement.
{"property": "migration barrier of a dopant or an impurity", "host": "Y2O3", "host_structure": "bixbyite", "guest": "B", "defect": "interstitial B", "charge": 3, "unpaired_electrons": 0, "choice_of_charge": "A rough first look in r²SCAN tried the charges +3, +1 and −1. This one was taken as the lowest of those over part of the gap. It needn't be the stable one at a given Fermi level.", "definition": "The highest point of the lowest path that was found on which the guest can travel without end in at least one direction, counted from the defect's lowest form (a form is a relaxed local minimum), at a fixed charge and spin. As for diffusion in equilibrium, the path needn't pass through that form, though a guest that starts there has to get out of it first. The guest may take a host atom's site while that atom stays beside it (within 3.3 Å for the lowest form, unless the path has a lower one, and about 4.7 Å on the way, or 0.3 Å more in the larger cell). It leaves out the energy to form the defect, and any trapping at others.", "method": "Plane-wave PAW DFT in our DFT code, on the host's r²SCAN lattice, with the supercell fixed and all atoms free. Forms were relaxed from many starts and joined by climbing-image elastic bands, in r²SCAN at 420 eV, in 80 sites with one mean-value k-point. The search then went on from its low forms and hops in 320 sites with the Γ point. In all it took 191 relaxations and 166 bands in r²SCAN. r²SCAN's barrier is from single points on the deciding structures, at 520 eV with one mean-value k-point. HSE06's adds to each of those the change from r²SCAN to HSE06 in the 80-site cell, where both relaxed the forms and the bands. HSE06 had no search of its own. The barrier has no spin polarisation. Single points at 420 eV, with the searches' k-points, then tested the lowest form and the highest saddle against r²SCAN's triplet and, if that lay under 2.5 eV above, against a start with opposite spins. Warnings about magnetism can come from those. A charged cell has a uniform background, and no correction, which would nearly cancel in a barrier. There is no zero-point, thermal, spin–orbit or added dispersion term.", "known_errors": "Against measured barriers of interstitials, r²SCAN missed 13 in covalent semiconductors, mostly silicon, by 0.11 eV on average (at worst 0.75 too low); 5 of H, Li and He in TiO₂, SnO₂ and In₂O₃ by 0.42 eV on average (at worst 1.15 too low); and 10 loosely measured ones, most in nitrides, by 0.43 eV on average (at worst 1.15 too low). HSE06 did about as well. None was of a halogen or in HfO₂, ZrO₂ or Al₂O₃, and a measured barrier can include trapping or be along a harder direction. The search can miss a lower form or path. A second one, with other random starts and twice the effort, moved 3 of 97 barriers by over 0.1 eV. VASP, on the same structures, came within 0.02 eV of 18 r²SCAN barriers of closed-shell defects in hosts with a gap, on average, and 0.11 at worst.", "migration_barrier_eV": {"r2SCAN": 2.25, "HSE06": 2.28}, "r2SCAN_barrier_is_for_travel": "in all three dimensions", "directions": {"about": "These are r²SCAN's as relaxed, and those by extent count from form A. Directions and planes are in the conventional cell, and stand for their equivalents, which together may span more dimensions than one path does. All but the lowest had a lighter search, and so are upper bounds.", "r2SCAN_barriers_by_extent_of_travel_eV": {"in all three dimensions": 2.25}}, "path": {"about": "Structures and energies here are r²SCAN's as relaxed, before the final single points, and energies count from form A. A letter stands for all of a form's copies by symmetry, and a hop may be taken either way. Up to five of the lowest forms are listed, with those on the path. Other atoms than those named may lie well off their sites.", "forms": {"A": {"r2SCAN_energy_eV": 0.0, "is": "B between the sites. Nearest to the guest are 3 O at 1.37 to 1.39 Å."}, "B": {"r2SCAN_energy_eV": 0.28, "is": "B between the sites. Nearest to the guest are 4 O at 1.50 Å."}, "C": {"r2SCAN_energy_eV": 1.43, "is": "B between the sites. Nearest to the guest are 3 O at 1.39 Å."}, "D": {"r2SCAN_energy_eV": 1.58, "is": "B between the sites, with a displaced Y atom 2.5 Å from it. Nearest to the guest are 3 O at 1.40 Å."}, "E": {"r2SCAN_energy_eV": 1.61, "is": "B between the sites. Nearest to the guest are 3 O at 1.37 to 1.39 Å."}, "F": {"r2SCAN_energy_eV": 1.84, "is": "B between the sites. Nearest to the guest are 3 O at 1.37 to 1.41 Å."}, "G": {"r2SCAN_energy_eV": 1.87, "is": "B between the sites. Nearest to the guest are 4 O at 1.47 to 1.54 Å."}}, "hops": [{"hop": 1, "between": ["B", "A"], "largest_moves": "O by 1.0 Å and B by 0.5 Å", "r2SCAN_energies_along_it_eV": [0.28, 0.55, 0.37, 0.1, 0.0]}, {"hop": 2, "between": ["A", "G"], "largest_moves": "O by 1.7 Å and B by 0.6 Å", "r2SCAN_energies_along_it_eV": [0.0, 0.26, 1.37, 2.12, 1.87]}, {"hop": 3, "between": ["G", "F"], "largest_moves": "B by 0.6 Å", "r2SCAN_energies_along_it_eV": [1.87, 2.01, 1.94, 1.87, 1.84]}, {"hop": 4, "between": ["A", "F"], "largest_moves": "B by 1.6 Å and O by 1.3 Å", "r2SCAN_energies_along_it_eV": [0.0, 0.33, 1.25, 2.25, 2.19, 1.99, 1.84], "is_the_highest": true}], "a_sequence_of_hops_that_repeats": [1, 1, 2, 3, 4], "at_the_highest_saddle": "Nearest to the guest are 3 O at 1.41 to 1.48 Å and 1 O at 1.85 Å."}, "r2SCAN_as_relaxed_by_sites_in_the_supercell_eV": {"80": 2.35, "320": 2.25, "80, for the larger cell's form and saddle": 2.34}, "structures": {"about": "The cells are the host's r²SCAN ones. The atoms are those within 4.5 Å of the guest, in Å from it, as r²SCAN relaxed them. The saddle needn't lie beside the lowest form.", "space_group": "Ia-3 (206)", "conventional_cell_ang": [[10.609, 0.0, 0.0], [0.0, 10.609, 0.0], [0.0, 0.0, 10.609]], "supercell_ang": [[-10.609, 10.609, 10.609], [10.609, -10.609, 10.609], [10.609, 10.609, -10.609]], "lowest_form": ["B 0.00 0.00 0.00", "O 0.69 -1.02 0.61", "O -1.11 0.57 0.61", "O 0.50 0.57 -1.16", "Y -0.37 2.61 -0.36", "Y 2.54 -0.72 -0.77", "Y -0.49 -0.80 2.59", "O -1.81 -1.72 -1.62", "O -1.74 -2.18 1.28", "Y -0.39 -3.03 -0.38", "O 1.09 -2.17 -1.90", "Y -3.09 -0.76 -0.03", "Y -0.35 -0.77 -3.08", "O 1.03 3.16 1.28", "O 0.98 0.75 3.35", "O 3.48 0.29 0.93", "Y 2.63 1.95 2.31", "O 1.17 3.56 -1.63", "O 3.54 0.80 -1.95", "O -1.72 3.19 -1.98", "O -1.86 3.57 0.94", "Y -2.71 2.06 2.38", "O -1.91 0.42 3.68", "Y 2.03 2.06 -3.06", "O 0.75 -2.14 3.75", "O -4.15 0.79 1.24", "O -1.69 0.79 -4.00", "O 1.18 0.38 -4.27", "O -4.14 0.35 -1.62"], "highest_saddle": ["B 0.00 0.00 0.00", "O 0.72 1.01 0.67", "O -1.42 -0.05 0.38", "O 0.33 -0.01 -1.45", "O 0.44 -1.74 0.45", "Y -1.19 -1.86 -1.12", "Y 2.41 1.11 -0.73", "Y -0.88 1.51 2.15", "Y 1.80 -1.29 2.21", "O 0.14 -0.06 3.25", "O 3.19 -0.47 0.63", "O -2.41 -0.37 -2.21", "Y -3.10 1.24 -0.79", "O -2.19 2.75 0.68", "Y -0.87 0.88 -3.43", "O 0.29 -2.91 -2.32", "O -2.29 -3.00 0.35", "O -1.84 2.52 -2.23", "Y 1.90 -1.52 -3.07", "O 3.44 -0.11 -2.26", "Y -0.95 3.99 -0.79", "Y -3.55 -1.54 1.61", "O 0.64 2.80 3.14", "O 3.40 2.47 0.76", "Y -0.86 -3.72 1.96"]}, "warnings_in_any_run_including_those_set_aside": {"cutoff_below_recommended": "The cutoff of 420 eV is below the recommended 500 eV.", "lost_moment": "An atom or the cell lost its initial magnetic moment.", "neb_end_point": "The first end point is at least 0.017 eV higher than another geometry on the same side of the energy maximum, so the barrier from this end point is underestimated."}, "run_times": ["a first look at one charge, with several r²SCAN relaxations side by side, in our DFT code (81 atoms): 321 s on 16 vCPUs (AMD EPYC).", "a stretch of the search, which is many r²SCAN relaxations and elastic bands, in our DFT code, 4 runs (81 to 321 atoms): 3,376 to 6,407 s each on 16 vCPUs (AMD EPYC).", "r²SCAN single point, in our DFT code, 2 runs (81 atoms): 19 to 29 s each on 16 vCPUs (AMD EPYC).", "r²SCAN single point, at the higher cutoff and on the finer mesh, in our DFT code, 4 runs (321 atoms): 154 to 174 s each on 16 vCPUs (AMD EPYC).", "relaxations in r²SCAN and then in HSE06, in our DFT code (81 atoms): 84 s on 16 vCPUs (AMD EPYC).", "elastic bands in r²SCAN and then in HSE06, with their ends' relaxations, in our DFT code, 3 runs (81 atoms): 282 to 411 s each on 16 vCPUs (AMD EPYC).", "HSE06 single point, in our DFT code (81 atoms): 50 s on 16 vCPUs (AMD EPYC).", "r²SCAN single points that test a closed shell against spin-polarised states, in our DFT code, 3 runs (81 to 321 atoms): 61 to 411 s each on 16 vCPUs (AMD EPYC)."]}